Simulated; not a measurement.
{"formula": "TiBr2F", "space_group": "Immm", "property": "band gap", "method": {"name": "HSE06, without phonons or spin–orbit coupling", "program": "dft", "known_error": "In our tests on 44 magnetic insulators of 3d metals, HSE06 missed the measured gap, mostly an edge of absorption, by 0.7 eV on average, and was usually too wide."}, "notes": ["Whether the gap is direct is judged in the zone of the magnetic cell, which is twice as large as the crystal's primitive cell and folds its bands.", "Excitations within a partly filled d shell can absorb light far below this gap.", "The remaining notes are on the crystal's structure and ground state.", "r²SCAN+U+rVV10 can choose the wrong magnetic order, or give one to a crystal that really has none.", "A U can give moments to a compound with one d electron that really has none, as it does the metal SrVO₃, and VO₂, whose ions really pair."], "caution": "The crystal's structure or ground state is in some doubt; see the notes after the results.", "structure": {"cell": {"a": 3.702, "b": 3.902, "c": 12.842}, "sites": [["Ti", "2a", 0, 0, 0], ["Br", "4j", 0.5, 0, 0.1413], ["F", "2d", 0.5, 0, 0.5]], "relaxed_in": "r²SCAN+U+rVV10 (U = 1.4 eV on Ti)", "starting_structure": "a calculated one, made by putting other elements into a structure from the Materials Project or the Crystallography Open Database and relaxing it with the learned potential PET-OMat"}, "values": {"band_gap_eV": 2.52, "gap_type": "indirect", "least_direct_gap_eV": 2.65, "sizes_of_the_largest_moments_within_atomic_spheres_μB": {"Ti": 0.68}}, "ground_state": {"method": "r²SCAN+U+rVV10", "program": "dft", "energy_above_hull_meV_per_atom": 0, "band_gap_eV": 1.61, "magnetic_order": "antiferromagnetic"}, "notes_on_the_results": {"notes": ["The remaining notes are on the crystal's structure and ground state.", "Learned potentials relaxed some other structures of this formula and put them higher, and DFT didn't calculate them, so one may still be lower."]}, "run_times": {"this_property": ["HSE06 single point with band energies (8 atoms, 36 k-points, bands at 3 k-points, spin-polarised): 18 s on 16 vCPUs (Intel Xeon)."]}}